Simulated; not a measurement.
{"formula": "K4SrU3O12", "space_group": "Im-3m", "property": "refractive index and optical absorption", "method": {"name": "r²SCAN with spin–orbit coupling, by independent particles, with the shift that would give HSE06's gap without the coupling, and without excitons, local fields or phonons", "program": "dft", "known_error": "In our tests it missed 15 measured gaps of compounds of Tl, Pb or Bi by 0.4 eV on average, mostly too low, and eight refractive indices were 4% too high."}, "notes": ["Each transition is smeared by 0.1 eV, which limits how well an onset is placed.", "The remaining notes are on the crystal's structure and ground state.", "Where empty 5f levels set the gap, that in r²SCAN can be far narrower than a hybrid functional's, and we haven't tested it against measurement.", "With spin–orbit coupling a gap in r²SCAN is usually too narrow, so it needn't be nearer the real one than the gap without."], "caution": "Some of these results are doubtful; see the notes after them.", "values": {"refractive_index_at_long_wavelengths": 1.93, "electronic_permittivity": 3.71, "refractive_index_at_589_nm": 1.98, "abbe_number": 23, "onset_of_direct_absorption_at_1_per_μm_eV": 3.64, "onset_above_band_gap_eV": 0.22, "onset_of_direct_absorption_at_10_per_μm_eV": 4.29, "direct_absorption_at_589_nm_per_μm": 0, "efficiency_of_an_ideal_solar_cell_0.5_μm_thick_by_direct_absorption_percent": 0.9}, "structure": {"cell": {"a": 8.702}, "sites": [["K", "8c", 0.25, 0.25, 0.25], ["Sr", "2a", 0, 0, 0], ["U", "6b", 0, 0.5, 0.5], ["O", "12d", 0.25, 0, 0.5], ["O", "12e", 0.2785, 0, 0]], "relaxed_in": "r²SCAN", "starting_structure": "a measured one from the Crystallography Open Database"}, "ground_state": {"method": "r²SCAN", "program": "dft", "energy_above_hull_meV_per_atom": 0, "magnetic_order": "none"}, "notes_on_the_results": {"notes": ["Every transition is moved up by 1.59 eV, which without the coupling would make the least direct gap 4.00 eV, as in HSE06. The coupling narrows r²SCAN's least direct gap by 0.58 eV, to 1.82 eV, which the shift makes 3.42 eV. It narrows r²SCAN's band gap by 0.58 eV, and the same change turns the 4.00 eV in HSE06 into 3.42 eV.", "Up to 10 eV, the mean ε₂, smoothed, has peaks of 2.7 at 6.0 eV, 2.9 at 8.4 eV and 3.4 at 9.5 eV.", "Without the coupling, by the same functional and shift, absorption would reach 1 per μm at 4.20 eV, which is 0.20 eV above its band gap of 4.00 eV; the index at 589 nm would be 1.99; the Abbe number would be 23.9; a film's efficiency would be 0.0%.", "With an empty 5f shell, the real absorption can begin far under HSE06's gap. UO₃'s begins about 1 eV under it (Wei et al., Chem. Sci. 16, 6744, 2025), and uranyl salts absorb from 2.5 eV (Skrodzki et al., Sci. Rep. 8, 11629, 2018), though our HSE06 gives UO₂F₂ a gap of 5.0 eV. r²SCAN misplaces the f levels of uranium, so the transitions from or to them are unreliable.", "HSE06's own gap with the coupling is 3.23 eV, where this spectrum takes 3.42."]}, "run_times": {"this_property": ["HSE06 single point with band energies (20 atoms, 3×3×3 k-mesh, bands at 3 k-points): 60 s on 16 vCPUs (AMD EPYC).", "r²SCAN+SOC single point with band energies (20 atoms, 3×3×3 k-mesh, with a search for the band edges over many further k-points): 72 s on 16 vCPUs (AMD EPYC).", "r²SCAN+SOC single point with independent-particle optics (20 atoms, 4×4×4 k-mesh, 24×24×24 k-mesh for the optics, 218 empty bands): 83 min on 32 vCPUs (Intel Xeon).", "r²SCAN single point with independent-particle optics (20 atoms, 4×4×4 k-mesh, 24×24×24 k-mesh for the optics, 109 empty bands): 4.4 min on 16 vCPUs (AMD EPYC).", "r²SCAN single point with independent-particle optics (20 atoms, 4×4×4 k-mesh, 109 empty bands): 2.8 min on 4 vCPUs (AMD EPYC).", "Together these used 46 vCPU-hours."]}}